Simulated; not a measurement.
{"formula": "CoMoTeO6", "space_group": "P2_12_12", "property": "electronic permittivity and Born charges", "method": {"name": "HSE06 perturbation theory, with the ions held, on the structure from r²SCAN+U+rVV10 (U = 2.3 eV on Co and 2.7 eV on Mo), in its magnetic order", "program": "dft", "known_error": "In our tests of HSE06 on 15 magnetic insulators, beside four in which it gave no value or didn't finish, the electronic permittivity was typically 6% from the measured one, and no crystal's mean error was much over 10%, except in two compounds of Eu, whose values were 20 and 51% too high, but no tested crystal was made of layers or chains."}, "notes": ["The indices and the reflectance, at normal incidence, hold well below the gap and above the vibrations, and the polarisability is by Clausius and Mossotti's relation. A single permittivity is a mean over directions, and the single index and the reflectance follow from the mean electronic permittivity. The principal indices are listed lowest first, and the birefringence is their spread.", "Tensors have x along a and y in the plane of a and b, and a Born tensor is that of the atom at its site's listed position, with a row for each direction of the field. An element's sites are numbered in the structure's order.", "The structure's stability wasn't tested in HSE06.", "The values leave out spin–orbit coupling.", "The remaining notes are on the crystal's structure and ground state.", "In our tests on oxides, the gap in r²SCAN with a U missed measured ones by 0.5 eV on average, and was about as often too wide as too narrow.", "r²SCAN+U+rVV10 can choose the wrong magnetic order, or give one to a crystal that really has none."], "values": {"electronic_permittivity": 4.43, "refractive_index": 2.11, "principal_refractive_indices": [1.951, 2.16, 2.198], "birefringence": 0.247, "reflectance_below_the_gap": 0.127, "electronic_polarisability_Å3_per_formula_unit": 14.7, "electronic_permittivity_tensor": [[4.67, 0, 0], [0, 4.83, 0], [0, 0, 3.81]], "born_charges_e": [{"site": "Co", "mean": 2.42, "tensor": [[2.33, -0.52, 0], [0.31, 2.3, 0], [0, 0, 2.64]]}, {"site": "Mo", "mean": 5.19, "tensor": [[5.73, -0.17, 0], [-0.86, 5.8, 0], [0, 0, 4.03]]}, {"site": "Te", "mean": 4.84, "tensor": [[5.29, 1.35, 0], [0.81, 6.18, 0], [0, 0, 3.05]]}, {"site": "O1", "mean": -1.62, "tensor": [[-1.43, -1.07, 0.43], [-1.0, -1.86, 0.65], [0.42, 0.59, -1.55]]}, {"site": "O2", "mean": -1.98, "tensor": [[-2.03, 0.09, 0.61], [0.19, -2.1, -0.41], [0.44, -0.14, -1.8]]}, {"site": "O3", "mean": -2.63, "tensor": [[-3.21, -2.05, -0.68], [-2.21, -3.18, -0.36], [-0.95, -0.6, -1.51]]}]}, "structure": {"cell": {"a": 5.058, "b": 5.218, "c": 8.758}, "sites": [["Co", "2a", 0, 0, 0.0232], ["Mo", "2b", 0, 0.5, 0.6912], ["Te", "2b", 0, 0.5, 0.25], ["O", "4c", 0.1574, 0.7108, 0.5722], ["O", "4c", 0.2194, 0.3181, 0.1098], ["O", "4c", 0.2451, 0.8143, 0.2033]], "relaxed_in": "r²SCAN+U+rVV10 (U = 2.3 eV on Co and 2.7 eV on Mo)", "starting_structure": "a measured one from the Crystallography Open Database"}, "ground_state": {"method": "r²SCAN+U+rVV10", "program": "dft", "energy_above_hull_meV_per_atom": 12, "magnetic_order": "antiferromagnetic"}, "notes_on_the_results": {"notes": ["Light that passes straight through the layers has indices of 2.160 and 2.198, which differ by 0.038."]}, "run_times": {"this_property": ["HSE06 single point (18 atoms, 18 k-points, spin-polarised): 1.7 min on 16 vCPUs (AMD EPYC).", "HSE06 DFPT permittivity and Born charges with their ground state (18 atoms, 18 k-points, spin-polarised): 13 min on 16 vCPUs (AMD EPYC 9R45).", "Together these used 4.0 vCPU-hours."]}}